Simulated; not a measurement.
{"formula": "NaAm3TaO6", "space_group": "R-3c", "property": "electric field gradients and quadrupole couplings", "method": {"name": "r²SCAN", "program": "dft", "known_error": "In our tests on 74 crystals, none a known magnet or with a U, 83 quadrupole couplings lay typically 10% from the measured ones, but small ones can be far off, and in four salts with nearly degenerate d orbitals Fe's Mössbauer splittings were mostly 1.6 to 3 times too large."}, "notes": ["The gradients are for atoms at rest. Vzz is the tensor's principal value of largest size. A coupling is the size of eQVzz/h, for the isotope's tabulated quadrupole moment Q (Stone, IAEA, INDC(NDS)-0833, 2021).", "Spin–orbit coupling is left out, which can move the gradients at and beside Am and Ta. In our tests it moved some heavy elements' by next to nothing, and Bi's in Bi₂Se₃ by over half.", "The remaining notes are on the crystal's structure and ground state.", "Nearly all the compounds of Am from which the hull is built are copies of like elements' compounds, so a missing competing phase is likelier than usual.", "A partly filled 5f shell has several states in r²SCAN, and a calculation can end in one that is up to 0.1 eV per atom above the lowest, with another gap and another ranking of the magnetic orders. In our tests against measurement, r²SCAN bound trivalent americium too weakly, by about 0.8 eV for each Am atom, and tetravalent by 0.4. So it can make americium divalent where it really isn't.", "The ground state's moments on americium are the spins alone, without the orbital moments that spin–orbit coupling brings. In trivalent americium, the usual kind, the orbital moment cancels the spin, so americium may really have no moment.", "r²SCAN puts the filled 5f levels of americium too high and the empty ones too low, so the real gap may be much wider than r²SCAN's, as it was by 1.5 to 2 eV in our tests of three dioxides.", "The ground state's two gaps alone don't show whether spin–orbit coupling has inverted the bands.", "With spin–orbit coupling a gap in r²SCAN is usually too narrow, unless the bands are inverted, so it needn't be nearer the real one than the gap without.", "r²SCAN can choose the wrong magnetic order, or give one to a crystal that really has none."], "caution": "Some of these results are doubtful; see the notes after them.", "values": {"sites": {"Na": {"Vzz_1e21_V_per_m2": -1.22, "asymmetry": 0.02, "Vzz_axis": "along c", "isotope": "23Na", "quadrupole_coupling_size_MHz": 3.06, "highest_NQR_line_MHz": 1.53}, "Am": {"Vzz_1e21_V_per_m2": null}, "Ta": {"Vzz_1e21_V_per_m2": 1.22, "asymmetry": 0.82, "isotope": "181Ta", "quadrupole_coupling_size_MHz": 93.7, "highest_NQR_line_MHz": 18.6}, "O": {"Vzz_1e21_V_per_m2": -1.04, "asymmetry": 0.67, "isotope": "17O", "quadrupole_coupling_size_MHz": 0.642, "highest_NQR_line_MHz": 0.18}}}, "structure": {"cell": {"a": 9.647, "c": 11.571}, "sites": [["Na", "6a", 0, 0, 0.25], ["Am", "18e", 0.3505, 0, 0.25], ["Ta", "6b", 0, 0, 0], ["O", "36f", 0.0214, 0.1799, 0.3984]], "relaxed_in": "r²SCAN", "starting_structure": "a guess, made by putting other elements into another crystal's structure, with its cell estimated from like compounds, by learned potentials and a fit to DFT's volumes"}, "ground_state": {"method": "r²SCAN", "program": "dft", "energy_above_hull_meV_per_atom": 12, "magnetic_order": "antiferromagnetic"}, "notes_on_the_results": {"notes": ["In 10²¹ V/m², Vzz comes out as −22.8 (asymmetry 0.30) at Am. That isn't given as a value, since the f shell may be partly filled, and this calculation can't be relied on for which of its orbitals are filled.", "The gradients are those of the magnetic state, whose order, uneven filling of the orbitals or slight distortion can give a site a gradient or an asymmetry that the structure's symmetry forbids. Where it makes a site's atoms differ, the largest is given. Vzz runs from −22.8 to −21.6 at Am and from −1.04 to −0.93 at O. An NQR line leaves out the hyperfine field of that order, which would split it.", "Where the asymmetry is near 1, Vzz's sign and axis say little.", "The remaining notes are on the crystal's structure and ground state.", "In its magnetic order, a distortion strains the crystal by up to 0.2% and shifts atoms by up to 0.01 Å, which is averaged out in the structure that is given."]}, "run_times": {"this_property": ["r²SCAN single point with electric field gradients (22 atoms, 128 k-points, spin-polarised): 77 s on 16 vCPUs (Intel Xeon)."]}}